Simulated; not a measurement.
{"formula": "RbNaCeCl6", "space_group": "P-31c", "property": "effective masses", "method": {"name": "r²SCAN+rVV10 without spin–orbit coupling or phonons, as the bare bands' conductivity masses, averaged over each edge's carriers at 300 K", "program": "The DFT code and BoltzTraP2 26.3.1", "known_error": "Our tests don't cover masses that fail their checks, or that are from a gap under 0.1 eV."}, "notes": ["Values are capped at 50 mₑ. A heavier mass is only rough, and the interpolation's noise can make it far too light.", "The remaining notes are on the crystal's structure and ground state.", "The gap of a halide in r²SCAN+rVV10 is typically 25 to 35% too narrow, by our tests."], "caution": "Some of these results are doubtful; see the notes after them.", "structure": {"cell": {"a": 7.083, "c": 13.515}, "sites": [["Rb", "2b", 0, 0, 0], ["Na", "2c", "1/3", "2/3", 0.25], ["Ce", "2d", "2/3", "1/3", 0.25], ["Cl", "12i", 0.0152, 0.3809, 0.6376]], "relaxed_in": "r²SCAN+rVV10", "starting_structure": "a calculated one from the Alexandria database"}, "values": {"electron_mass_mₑ": null, "hole_mass_mₑ": null}, "ground_state": {"method": "r²SCAN+rVV10", "program": "dft", "energy_above_hull_meV_per_atom": 25, "magnetic_order": "none"}, "notes_on_the_results": {"notes": ["Carrier masses, by BoltzTraP2 on the DFT code's bands in r²SCAN+rVV10 without spin–orbit coupling, whose gap is 1.97 eV. They are averaged over the carriers in all of a band edge's valleys at 300 K, with one relaxation time. Below, k is in the reciprocal axes of the conventional cell. The figures in these notes are only a guide, and aren't given as values.", "Electrons, whose edge lies at Γ: over 29000 mₑ in all directions. Their band comes within 0.02 eV of that edge at a point near k = (0.17, 0.17, 0.41), where the gap counts as direct. Their density-of-states mass, with all bands and valleys, is 40.5 mₑ. Two bands meet at the edge, to within 5 meV.", "Holes, whose edge lies at a point near k = (0.17, 0.17, 0.41): 25.5 mₑ in the ab plane and 14.4 along c, with a harmonic mean of 20.3. Their density-of-states mass, with all bands and valleys, is 24.5 mₑ. At the edge's own wavevector, the next band lies 0.03 eV lower. Among the states within 0.1 eV of the edge, that vertical distance falls to zero.", "The interpolation failed our checks on a uniform k-mesh of 108 points, so these masses are from one of 726, with any finer points near the band edges.", "These masses aren't settled, since they fail our usual checks: the electrons' interpolated slopes are too far from the calculated ones."]}, "run_times": {"this_property": ["r²SCAN+rVV10 single point with band energies, 30 runs (18 atoms, 32 k-points): from 7 s (bands at 31 k-points) to 3.5 min (bands at 760 k-points) on 16 vCPUs, summing to 27 min.", "r²SCAN+rVV10 single point with band energies, 3 runs (18 atoms, 32 k-points, bands at 2 k-points): 18 to 31 s each on 4 vCPUs (Intel Xeon), summing to 70 s.", "BoltzTraP2, band interpolation and Boltzmann transport, 2 runs (18 atoms, 30 bands): 6 s (113 irreducible k-points) and 12 s (347 irreducible k-points) on 4 vCPUs (AMD EPYC).", "BoltzTraP2, band interpolation and Boltzmann transport (18 atoms, 30 bands, 3,615 irreducible k-points): 3.9 min on 32 vCPUs (Intel Xeon).", "Together these used 9.4 vCPU-hours."]}}